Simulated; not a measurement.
{"title": "Diffusion of Bi through Mo₃Si, by Mo vacancies", "series": ["Bi in silicides, on a metal's site", "Guests in Mo₃Si, on the Mo site"], "method": "Plane-wave PAW DFT in our DFT code, in a neutral periodic cell of the ideal crystal, of fixed size, at 0 K, with no zero-point energy or spin–orbit coupling. The learned potential PET-MAD-S 1.6 proposed starting structures, and gives none of the values. r²SCAN relaxed them with quicker settings: a 2×2×2 k-mesh, a smearing of 0.2 eV, coarser grids, larger cores for a host's late metals, and plane waves that fade out around 390 eV. r²SCAN's energies are single points at those structures, on a 5×5×5 mesh (interpolated from a coarser one) with that cutoff at 450 eV and a search for lower electronic and magnetic states, and are extrapolated from a smearing of 0.1 eV to none. PBEsol, RPBE and optB86b-vdW gave single points on the coarse mesh, with spin only where r²SCAN has moments and with those structures stretched to each one's own lattice, and take r²SCAN's correction for the mesh.", "search": "The potential found 9 forms and tried 94 paths between them. r²SCAN then made 10 relaxations, screened the saddles that could matter by single points, and made 5 climbing-image elastic bands, from bent starts. No saddle's vibrations were calculated. The search allows one vacancy, within 4.6 Å of the guest, and at most one host atom on a wrong site, so it leaves out clusters of vacancies. This is diffusion through the perfect lattice, while in a real film grain boundaries are often much faster.", "definitions": "The migration barrier is the highest saddle of the lowest path found on which the guest can travel without end, over the defect's lowest form. The pair has to travel as a whole, so the vacancy must also get round the guest, or leave it and come back. A binding energy is positive where the two attract. The activation energies are the highest saddle over the lone guest on its site, with and without the cost of making the vacancy, and hold at low temperature while few guests are paired. But where a vacancy costs less than the binding energy, most guests on these sites are paired in equilibrium, so the one with equilibrium vacancies counts from the pair, and equals the migration barrier. Clusters aren't allowed for. A guest that prefers another sort of site has to pay that difference too. A removed host atom goes to a reservoir at either of two limits. Each is where the host meets that pure element (body-centred cubic Mo; diamond-cubic Si) or, if that comes first, where the other element's vacancies cost nothing. Each method has its own limits, which are named as in r²SCAN. These are outer bounds, which ignore antisites, the host's other compounds and any that the guest would form. A relaxation volume is by how much the defect would swell a free crystal, and directions are on the conventional cell's three axes.", "known_errors": "Against measurements, the main method's activation energies with equilibrium vacancies, taken at a pure element's chemical potential or midway between the two and not at these records' narrower limits, were 51% off on average (2.25 eV, and at worst 101% too high, for Mo in MoSi₂) for 10 cases in TiC, ZrC, NbC, NiAl, MoSi₂, TiSi₂, CoSi₂ and TiN, and 9 were too high. That misses our mark for the values. The other functionals erred alike. The cell's size and the search's limits explain a part. The rest, which wasn't tested, is probably that real samples are off stoichiometry, and diffuse by clusters of defects or along boundaries. So diffusion in a real film may be many decades faster. The barrier wasn't checked apart from the other terms. In tests, a final mesh 1.6 times as dense moved 9 barriers by 0.01 eV on average (0.4% of their size, and 0.03 eV at most), and 21 vacancies' formation energies by 0.03 eV on average (1.4% of their size, and 0.13 eV at most). Cells of twice the size moved 14 barriers by 0.09 eV on average (3.0% of their size, and 0.39 eV at most), and 12 vacancies' formation energies by 0.07 eV on average (2.3% of their size, and 0.29 eV at most). VASP in our DFT code's place moved 7 barriers by 0.01 eV on average (0.3% of their size, and 0.02 eV at most), and 4 vacancies' formation energies by 0.01 eV on average (0.3% of their size, and 0.02 eV at most). The search can miss a lower path or form. Of 53 routes that a test searched again, twice as hard and with other potentials, 4 ended with a saddle or a resting form over 0.1 eV lower, and 2 with one that much higher, by up to 23% of the barrier. Binding energies are less sure in proportion. The denser mesh moved 7 of them by 0.03 eV on average (9% of their size, and 0.06 eV at most), and the larger cells moved 10 by 0.04 eV (10%, and 0.14 eV at most).", "doubts": ["Some of these results are doubtful; see the notes after them."], "host": {"name": "Mo₃Si", "structure": "Cr₃Si type (A15)", "space_group": "Pm-3n (223)", "r²SCAN lattice constants, Å": [4.884, 4.884, 4.884], "r²SCAN bulk modulus, GPa": 264, "supercell": "128 sites, at least 13.81 Å from their images", "formation energy, eV per atom": {"r²SCAN": -0.33, "PBEsol": -0.37, "RPBE": -0.31, "optB86b-vdW": -0.31}, "r²SCAN mean Bader charges, e": {"Mo": 0.21, "Si": -0.62}, "r²SCAN chemical potentials, in eV from the pure elements'": {"Mo-rich": {"Mo": 0.0, "Si": -1.32}, "Si-rich": {"Mo": -0.44, "Si": 0.0}}}, "values": {"migration barrier, eV": {"r²SCAN": 3.75, "PBEsol": 3.71, "RPBE": 3.46, "optB86b-vdW": 3.54}, "vacancy's formation energy, eV": {"against pure Mo": {"r²SCAN": 2.22, "PBEsol": 2.33, "RPBE": 2.03, "optB86b-vdW": 2.16}, "Mo-rich": {"r²SCAN": 2.22, "PBEsol": 2.33, "RPBE": 2.03, "optB86b-vdW": 2.16}, "Si-rich": {"r²SCAN": 1.78, "PBEsol": 1.83, "RPBE": 1.62, "optB86b-vdW": 1.75}}, "activation energy with equilibrium vacancies, eV": {"Mo-rich": {"r²SCAN": 3.75, "PBEsol": 3.8, "RPBE": 3.46, "optB86b-vdW": 3.54}, "Si-rich": {"r²SCAN": 3.75, "PBEsol": 3.71, "RPBE": 3.46, "optB86b-vdW": 3.54}}, "binding energy of the lowest pair, eV": {"r²SCAN": 2.25, "PBEsol": 2.24, "RPBE": 2.11, "optB86b-vdW": 2.19}, "activation energy at a fixed concentration of vacancies, eV": {"r²SCAN": 1.5, "PBEsol": 1.47, "RPBE": 1.35, "optB86b-vdW": 1.34}, "r²SCAN binding energy of a pair 4.57 Å apart, partly with the quicker settings, eV": 0.13, "the path's highest hop that moves the guest": {"in which": "the guest moves 2.4 Å", "its top over the lowest pair, eV": {"r²SCAN": 2.13, "PBEsol": 2.17, "RPBE": 2.03, "optB86b-vdW": 2.07}}, "directions": "That barrier is for travel along [0 1 0] or any equivalent. A vacancy that goes further than 4.6 Å from the guest wasn't tried, and might open more directions at that barrier.", "migration barrier in all three dimensions (an upper bound), eV": {"r²SCAN": 3.76, "PBEsol": 3.78, "RPBE": 3.48, "optB86b-vdW": 3.59}, "agreement": "r²SCAN, PBEsol, RPBE and optB86b-vdW put the migration barrier from 3.46 to 3.75 eV, a spread of 8% of r²SCAN's value."}, "rates": {"about": "Each is log₁₀ of a rate in s⁻¹, as ν exp(−E/kT) with that functional's energy. ν is 4.3 THz, the frequency in a sine-shaped well of the limiting hop's r²SCAN height, length and mass. That leaves out the entropy and the number of equivalent hops, which can add two or more decades, and an error of 0.1 eV is 0.75 decades at 400 °C.", "one pair's passages over the highest saddle": {"100 °C": {"r²SCAN": -38.0, "PBEsol": -37.4, "RPBE": -34.0, "optB86b-vdW": -35.1}, "400 °C": {"r²SCAN": -15.4, "PBEsol": -15.1, "RPBE": -13.2, "optB86b-vdW": -13.8}, "800 °C": {"r²SCAN": -5.0, "PBEsol": -4.8, "RPBE": -3.6, "optB86b-vdW": -4.0}}}, "the lowest form, in r²SCAN": {"form": "The guest is on a site of Mo, 0.55 Å from its centre. Empty site: Mo (1.9 Å from the guest).", "guest's nearest atoms' distances, Å": {"Si": [2.77, 2.77, 3.06, 3.06], "Mo": [2.84, 2.89, 2.89, 2.89, 2.89, 3.26, 3.26, 3.26, 3.26]}, "guest's Bader charge, e": 0.1, "guest's Bader volume, Å³": 21.0, "guest's moment, μB": 0.0, "relaxation volume, Å³": 3.1, "atoms around the guest (x y z from it, Å)": "Si -0.73 0.00 2.67; Si -0.73 0.00 -2.67; Mo 2.84 0.00 0.00; Mo -0.68 2.52 1.24; Mo -0.68 -2.52 1.24; Mo -0.68 -2.52 -1.24; Mo -0.68 2.52 -1.24; Si 1.78 -2.49 0.00; Si 1.78 2.49 0.00; Mo 1.75 -1.24 2.46; Mo 1.75 1.24 2.46; Mo 1.75 -1.24 -2.46; Mo 1.75 1.24 -2.46"}, "the highest saddle, in r²SCAN": {"on a hop in which": "an atom of Mo moves 3.2 Å", "that atom's nearest atoms' distances, Å": {"Si": [2.34, 2.51], "Mo": [2.41, 2.65, 2.66], "Bi": [2.64]}, "guest's nearest atoms' distances, Å": {"Mo": [2.64, 2.66, 2.88, 2.93, 2.96, 3.04, 3.06, 3.19, 3.28], "Si": [2.77, 2.87, 2.99, 3.06]}, "guest's Bader charge, e": -0.08, "guest's Bader volume, Å³": 20.2, "guest's moment, μB": 0.0, "relaxation volume, Å³": 9.4, "atoms around the guest (x y z from it, Å)": "Mo -2.13 1.25 -0.95; Mo 2.65 0.16 -0.15; Si -1.05 0.11 2.56; Si 1.51 -2.44 -0.14; Mo -0.99 -2.46 1.12; Mo -1.00 -2.40 -1.35; Mo 1.43 -1.12 2.34; Si -0.98 0.03 -2.82; Mo -1.00 2.71 0.95; Mo 1.43 1.38 2.32; Si 1.50 2.66 -0.13; Mo 1.46 -1.13 -2.60; Mo 1.47 1.36 -2.59"}, "path": {"about": "Energies here are r²SCAN's with the quicker settings, over form A, which is the lowest with the final ones. These hops can be repeated without end, and each round advances the guest by 2.44 Å along [0 1 0] on average.", "forms": {"A": {"energy, eV": 0.0, "form": "The guest is on a site of Mo, 0.55 Å from its centre. Empty site: Mo (1.9 Å from the guest)."}, "B": {"energy, eV": 1.66, "form": "The guest is on a site of Mo, 0.31 Å from its centre. Empty site: Mo (2.7 Å from the guest)."}}, "hops": [{"from": "A", "to": "B", "in which": "an atom of Mo moves 3.2 Å", "top, eV": 3.74}, {"from": "B", "to": "B", "in which": "the guest moves 2.4 Å", "top, eV": 2.17}, {"from": "B", "to": "A", "in which": "an atom of Mo moves 3.2 Å", "top, eV": 3.74}]}, "notes_on_the_results": {"doubts": ["A host atom's hop limits the path, and atoms can take wrong sites well under its top. Cycles with two host atoms on wrong sites weren't tried, so the barrier is an upper bound."]}, "run_times": ["r²SCAN relaxation of the perfect supercell, in our DFT code (128 atoms): 153 s on 16 vCPUs (Intel Xeon).", "r²SCAN single points at the full cutoff, on the fine mesh with a search for lower electronic states, and on the coarse mesh, in our DFT code, 7 runs (127 to 128 atoms): 40 to 48 s each on one H100.", "single points in PBEsol, RPBE, optB86b-vdW, in our DFT code, 4 runs (127 to 128 atoms): 11 to 27 s each on one H100.", "relaxations of a reference crystal or molecule in each functional, in our DFT code, 8 runs (1 to 8 atoms): 5 to 60 s each on 8 vCPUs (AMD EPYC).", "a search for forms and paths with the learned potential PET-MAD-S 1.6, which only proposes structures (127 atoms): 2,152 s on 8 vCPUs (AMD EPYC).", "a stretch of the search for the lowest path, which is many r²SCAN relaxations and elastic bands, in our DFT code (127 atoms): 205 s on one H100.", "a search for single sites' forms with the learned potential PET-MAD-S 1.6, which only proposes structures, 2 runs (127 to 128 atoms): 122 to 691 s each on 4 vCPUs (AMD EPYC).", "r²SCAN relaxations of one site, in our DFT code, 2 runs (127 to 128 atoms): 131 to 150 s each on 8 vCPUs (AMD EPYC, AMD EPYC 9755)."]}